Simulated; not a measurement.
{"formula": "Mn3NiPd4", "space_group": "Fmmm", "property": "magnetic moments under pressure", "method": {"name": "r²SCAN, from cells of slightly less and more volume with the shape and atoms relaxed, at 0 K", "program": "dft", "known_error": "In our tests of r²SCAN on three strongly magnetic metals, the net moment's fall with pressure was within 12% of the measured one in two of them, but three times too small in YFe₂, and in 29 crystals whose d ln m/d ln V was 1 or more, another meta-GGA found no magnetic order in half, and typically differed by a factor of two in the rest."}, "notes": ["r²SCAN can give V, Cr or Mn moments that are too large, or that the real metal lacks, and may then make it far too soft. In one test, on ten metals in which a third or more of the atoms were of those elements and had at least 1 μB, three bulk moduli were 24 to 43% below the measured ones, and the rest within 18%.", "The remaining notes are on the crystal's structure and ground state.", "r²SCAN can give a metal moments that are too large, or that the real one lacks, and can choose the wrong order.", "r²SCAN's large moments on Mn made several metals' volumes over 5% too large in our tests."], "values": {"log_moment_slope_with_log_volume": 0.46, "hydrostatic_bulk_modulus_GPa": 148}, "structure": {"cell": {"a": 5.622, "b": 7.244, "c": 11.221}, "sites": [["Mn", "4a", 0, 0, 0], ["Mn", "8i", 0, 0, 0.256], ["Ni", "4b", 0, 0, 0.5], ["Pd", "16j", 0.25, 0.25, 0.1236]], "relaxed_in": "r²SCAN", "starting_structure": "a calculated one from the Alexandria database"}, "ground_state": {"method": "r²SCAN", "program": "dft", "energy_above_hull_meV_per_atom": 54, "magnetic_order": "antiferromagnetic"}, "notes_on_the_results": {"notes": ["With 2% less and more volume (steps of 0.02 in ln V), and the shape and atoms relaxed, in the same magnetic order, the pressure changes by +3.10 and −2.81 GPa, which is a bulk modulus of 148 GPa. Each 1% of volume changes a by 0.39%, b by 0.23% and c by 0.39%.", "The integral of the spin density's size, which is 1.78 μB per atom, changes by −0.94% when squeezed and by +0.90% when stretched, so d ln m/d ln V is 0.46."]}, "run_times": {"this_property": ["r²SCAN relaxation in a fixed cell, 8 runs (16 atoms, 420 k-points, spin-polarised): from 39 s (1 step) to 85 s (3 steps) on 16 vCPUs (Intel Xeon), summing to 8.8 min."]}}